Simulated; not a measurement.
{"layers_of": "MeCp", "formula": "C6H7", "series": "Only the coverage changes.", "abbreviations": {"MeCp": "methylcyclopentadienyl, C6H7"}, "face": "HfN(100)", "about": "Part of a network of reactions for the thermal atomic layer deposition of HfN on itself. The slab was cut from the crystal at rev-vdW-DF2's lattice (a = 4.529 Å), and is 6.9 Å thick, with its lowest 50% of atoms held and Hf and N outermost. In rev-vdW-DF2 it had the lowest surface energy of 6 endings with the film's own formula, of 6 low-index faces that aren't polar, each in its smallest cell. In rev-vdW-DF2's tests of this slab with Cl, CO and an adatom, a finer k-mesh than the energies' moved an energy of adsorption by up to 0.02 eV (1.1%), a wider cell (where the site was the same) by 0.01 eV (0.6%), and more held layers by 0.07 eV (3.0%), where the percentages are of those energies' mean size. Its low work function can bring the program's warning of density in the vacuum, but 7.5 Å more vacuum moved the energies of NH₃, NH₂ and Br by at most 0.001 eV (0.1% of their binding). Vibrations are taken on a rigid slab, so by the reduced mass the stretch of a bond to one of its N, other than H's, can be a quarter or more too low.", "method": "Plane-wave PAW DFT in our DFT code. rev-vdW-DF2 made the structures and vibrations, from starts that learned potentials proposed, and r²SCAN+rVV10, optB88-vdW and RPBE are single points on those structures. optB88-vdW is close kin to rev-vdW-DF2, so their agreement shows little. RPBE has no dispersion, so it binds large fragments too weakly, to the slab and to each other. A star marks what is adsorbed. Energies are electronic, with no zero-point energy unless they say so. PET-MAD ran with D3 dispersion. The slab is Hf40N40, with its lowest 40 atoms held, in a cell of 1.03 nm² by 27.5 Å, with a dipole correction. Its k-mesh is 2×2 shifted for structures and 3×3 for energies, which are extrapolated from a Gaussian smearing of 0.2 eV. Each energy had a search for lower electronic states. rev-vdW-DF2's also tested for a magnet, and the other methods have spin only where it found one. Each layer is the lowest that was found with every copy whole and touching the slab, and with no atom of the slab over about 1.8 Å from its site. It has to repeat with the cell, so an order that doesn't fit is missed. Copies may not come within bonding distance, of about 1.25 single bonds, except by metal, Si or B atoms, or as bare P. Nothing here tests a layer against breaking up, or against a compound of the film. The cell holds only a few copies, and some counts can't pack evenly in it. So where the binding jumps, and by how much, depends on the cell as well as on the ligand. ", "known_errors": ["Against 9 binding energies of H, O and small molecules on Ru, Rh and Ir, derived from measurements, the mean absolute error was 0.33 eV (29% of the mean size) in rev-vdW-DF2, 0.49 (43%) in r²SCAN+rVV10, 0.33 (29%) in optB88-vdW and 0.29 (25%) in RPBE. In rev-vdW-DF2, all of them were too strong. RPBE's error is mostly that of NH₃ and two alkanes, which it binds too weakly or not at all. In rev-vdW-DF2, 7 differences between them of over 0.2 eV (0.61 on average) were 25% off, and 100% had the right sign. So rev-vdW-DF2 missed our pass mark (0.2 eV and 25%, with differences under 50% off and 85% right in sign). Trends between faces are barely tested. No measured case had a halogen, a precursor or a large ligand, or was on Mo or a compound.", "Against the 7 densest layers seen in vacuum on Ru and Rh, the mean absolute error was 0.10 of a layer (17% of the mean size) in rev-vdW-DF2, 0.14 (23%) in r²SCAN+rVV10, 0.10 (17%) in optB88-vdW and 0.08 (14%) in RPBE. Ours end where one more molecule binds by under 30 kT, partly at assumed temperatures, and Cl's and Br's were 56% and 31% too dense in rev-vdW-DF2, though slow sticking may limit the measured ones. Against 2 measured falls of binding with coverage on Ru, the mean absolute error was 0.18 eV (41% of the mean size) in rev-vdW-DF2, 0.15 (34%) in r²SCAN+rVV10, 0.18 (40%) in optB88-vdW and 0.07 (16%) in RPBE. So rev-vdW-DF2 met our pass mark (20% in the layers, and 0.2 eV and 50% in the falls). No measured case was of a large ligand, or on Mo or a compound.", "For 42 random fragments and faces, a search twice as long from another seed differed by 0.010 eV a copy on average over 216 counts (4% of their mean change with coverage), and 0.24 at worst, where no atom of the slab had moved by over 0.8 Å. Where one had, it was 0.037 eV a copy on average over 69 counts (11% of their mean change with coverage), and 0.23 at worst.", "In 54 random cases with no spin in the narrower cells, VASP's r²SCAN+rVV10 gave the changes in a copy's mean energy with coverage within 0.011 eV of this program's on average (2.4% of their mean size), and 0.05 eV at worst."], "search": "At each count the learned potential PET-MAD began 80 to 96 relaxations, of ordered and random arrangements and of changes to the lowest. Another learned potential also ranked the lowest, with short anneals. DFT relaxed up to 5 of each count, and a lower one may exist.", "reaction": "6 CH4(g) → (MeCp)* + 8.5 H2(g)", "how_to_read": "A further copy's energy is the mean for those added since the row before. Structures have z from the clean slab's highest atom, and leave out H. Distances between copies leave out H.", "clean_face_in_rev-vdW-DF2": {"sides_Å": [[10.13, 0.0], [0.0, 10.13]], "repeats_of_its_smallest_cell": 10, "work_function_eV": 2.87, "highest_atoms_Å": "Hf 6.09 7.09 -2.32; Hf 7.10 4.05 -2.32; Hf 8.11 1.01 -2.32; Hf 3.05 6.08 -2.32; Hf 4.06 3.04 -2.32; Hf 5.07 0.00 -2.32; Hf 0.01 5.06 -2.32; Hf 1.02 2.03 -2.32; Hf 2.03 9.12 -2.32; Hf 9.12 8.10 -2.32; N 7.10 9.12 -2.30; N 8.11 6.08 -2.30; N 9.13 3.04 -2.30; N 4.06 8.10 -2.30; N 5.07 5.06 -2.30; N 6.09 2.03 -2.30; N 1.02 7.09 -2.30; N 2.03 4.05 -2.30; N 3.05 1.01 -2.30; N 0.01 0.00 -2.30; Hf 7.10 9.11 -0.14; Hf 8.11 6.08 -0.14; Hf 9.12 3.04 -0.14; Hf 4.06 8.10 -0.14; Hf 5.07 5.06 -0.14; Hf 6.09 2.02 -0.14; Hf 1.02 7.09 -0.14; Hf 2.03 4.05 -0.14; Hf 3.05 1.01 -0.14; Hf 0.01 0.00 -0.14; N 6.09 7.09 0.00; N 7.10 4.05 0.00; N 8.11 1.01 0.00; N 3.05 6.08 0.00; N 4.06 3.04 0.00; N 5.07 0.00 0.00; N 0.01 5.06 0.00; N 1.02 2.02 0.00; N 2.04 9.11 0.00; N 9.13 8.10 0.00"}, "layers": [{"copies": 1, "per_nm²": 1.0, "each_further_copy_eV": {"rev-vdW-DF2": 4.56, "r²SCAN+rVV10": 5.05, "optB88-vdW": 4.37, "RPBE": 6.42, "range": "2.05 eV, 40% of their mean size (0.68 eV without RPBE)", "signs": "agree"}, "in_rev-vdW-DF2": {"copies_by_their_bonds": {"C to 1 Hf (×3)": 1}, "bonds_to_the_slab_Å": {"C–Hf": "2.79 to 2.85"}, "mean_bader_charge_e": -0.69, "work_function_eV": 2.96, "largest_move_of_a_slab_atom_Å": 0.21, "structure_Å": "C -2.69 4.46 3.12; C -1.29 4.76 2.67; C -0.23 3.81 2.55; C 1.01 4.53 2.47; C 0.71 5.92 2.49; C -0.70 6.06 2.59"}}, {"copies": 2, "per_nm²": 1.9, "each_further_copy_eV": {"rev-vdW-DF2": 4.43, "r²SCAN+rVV10": 4.92, "optB88-vdW": 4.21, "RPBE": 6.42, "range": "2.21 eV, 44% of their mean size (0.71 eV without RPBE)", "signs": "agree"}, "mean_of_all_copies_eV": {"rev-vdW-DF2": 4.49, "r²SCAN+rVV10": 4.98, "optB88-vdW": 4.29, "RPBE": 6.42}, "in_rev-vdW-DF2": {"copies_by_their_bonds": {"C to 1 Hf (×2)": 2}, "bonds_to_the_slab_Å": {"C–Hf": "2.75 to 2.80"}, "to_the_nearest_other_copy_Å": "4.52", "mean_bader_charge_e": -0.68, "work_function_eV": 3.07, "largest_move_of_a_slab_atom_Å": 0.2, "structure_Å": "C 6.80 3.18 3.09; C 5.36 3.15 2.65; C 4.53 2.00 2.63; C 3.17 2.42 2.54; C 3.15 3.83 2.48; C 4.51 4.30 2.52; C 11.86 8.30 3.09; C 10.43 8.24 2.65; C 9.55 9.36 2.53; C 8.20 8.86 2.48; C 8.26 7.44 2.54; C 9.63 7.06 2.62"}}, {"copies": 3, "per_nm²": 2.9, "each_further_copy_eV": {"rev-vdW-DF2": 5.53, "r²SCAN+rVV10": 6.05, "optB88-vdW": 5.3, "RPBE": 7.7, "range": "2.40 eV, 39% of their mean size (0.75 eV without RPBE)", "signs": "agree"}, "mean_of_all_copies_eV": {"rev-vdW-DF2": 4.84, "r²SCAN+rVV10": 5.34, "optB88-vdW": 4.63, "RPBE": 6.85}, "in_rev-vdW-DF2": {"copies_by_their_bonds": {"C to 1 Hf (×2)": 3}, "bonds_to_the_slab_Å": {"C–Hf": "2.50 to 2.86"}, "to_the_nearest_other_copy_Å": "3.27 to 3.29", "mean_bader_charge_e": -0.65, "work_function_eV": 3.48, "largest_move_of_a_slab_atom_Å": 0.21, "structure_Å": "C 10.04 7.96 5.07; C 9.02 7.71 3.99; C 8.76 6.50 3.34; C 7.70 6.67 2.39; C 7.29 8.07 2.51; C 8.09 8.66 3.49; C 4.30 4.36 3.52; C 3.60 5.58 2.98; C 2.21 5.83 2.80; C 2.02 7.18 2.43; C 3.32 7.80 2.40; C 4.27 6.80 2.74; C -2.08 1.95 2.90; C -0.63 1.86 2.51; C 0.19 0.68 2.43; C 1.56 1.11 2.51; C 1.58 2.51 2.56; C 0.24 2.97 2.54"}}, {"copies": 4, "per_nm²": 3.9, "each_further_copy_eV": {"rev-vdW-DF2": 5.8, "r²SCAN+rVV10": 6.36, "optB88-vdW": 5.54, "RPBE": 7.92, "range": "2.38 eV, 37% of their mean size (0.82 eV without RPBE)", "signs": "agree"}, "mean_of_all_copies_eV": {"rev-vdW-DF2": 5.08, "r²SCAN+rVV10": 5.59, "optB88-vdW": 4.86, "RPBE": 7.12}, "in_rev-vdW-DF2": {"copies_by_their_bonds": {"C to 1 Hf (×2)": 2, "C to 1 Hf": 1, "C to 1 Hf (×4)": 1}, "bonds_to_the_slab_Å": {"C–Hf": "2.42 to 2.87"}, "to_the_nearest_other_copy_Å": "3.31 to 3.38", "mean_bader_charge_e": -0.62, "work_function_eV": 3.81, "largest_move_of_a_slab_atom_Å": 0.25, "structure_Å": "C 4.16 -0.10 4.93; C 5.16 0.27 3.87; C 5.28 1.52 3.24; C 6.39 1.50 2.35; C 6.98 0.18 2.47; C 6.22 -0.54 3.40; C 9.83 4.96 5.41; C 8.88 5.26 4.30; C 7.75 4.43 3.95; C 7.08 5.02 2.90; C 7.79 6.22 2.48; C 8.89 6.34 3.43; C 3.79 4.82 4.48; C 3.41 5.87 3.48; C 2.09 6.21 3.10; C 2.10 7.42 2.39; C 3.48 7.86 2.31; C 4.26 6.87 2.98; C 0.10 -0.25 3.34; C 0.58 0.99 2.62; C -0.22 2.17 2.49; C 0.64 3.28 2.34; C 1.98 2.81 2.32; C 1.94 1.39 2.48"}}, {"copies": 5, "per_nm²": 4.9, "each_further_copy_eV": {"rev-vdW-DF2": 8.52, "r²SCAN+rVV10": 9.09, "optB88-vdW": 8.31, "RPBE": 11.01, "range": "2.70 eV, 29% of their mean size (0.78 eV without RPBE)", "signs": "agree"}, "mean_of_all_copies_eV": {"rev-vdW-DF2": 5.77, "r²SCAN+rVV10": 6.29, "optB88-vdW": 5.55, "RPBE": 7.9}, "in_rev-vdW-DF2": {"copies_by_their_bonds": {"C to 1 Hf; H to 1 Hf": 2, "C to 1 Hf (×2)": 1, "C to 1 Hf (×5)": 1, "C to 1 Hf": 1}, "bonds_to_the_slab_Å": {"C–Hf": "2.38 to 2.61", "H–Hf": "2.31 to 2.33"}, "to_the_nearest_other_copy_Å": "2.93 to 3.08", "mean_bader_charge_e": -0.59, "work_function_eV": 3.97, "largest_move_of_a_slab_atom_Å": 0.45, "structure_Å": "C 3.73 9.20 4.39; C 4.21 7.98 3.65; C 5.13 7.11 4.23; C 5.20 5.93 3.47; C 4.41 6.05 2.31; C 3.77 7.40 2.39; C 8.62 6.44 6.22; C 8.45 6.08 4.78; C 8.24 4.76 4.29; C 7.89 4.83 2.96; C 7.95 6.22 2.51; C 8.29 6.95 3.73; C 8.93 2.03 2.73; C 9.75 0.82 2.56; C 11.16 0.79 2.56; C 11.59 -0.54 2.46; C 10.45 -1.37 2.36; C 9.30 -0.52 2.44; C 1.72 6.45 5.34; C 1.88 5.38 4.31; C 2.80 4.28 4.44; C 2.70 3.47 3.34; C 1.74 4.06 2.41; C 1.22 5.23 3.10; C 6.76 1.90 5.96; C 6.39 1.48 4.57; C 6.64 0.18 4.02; C 6.12 0.12 2.74; C 5.57 1.42 2.40; C 5.73 2.22 3.61"}}], "denser_layers": "With 6 copies PET-MAD's relaxations left no such layer: two copies came within bonding distance (31 starts); a copy rose out of contact with the slab (1 start). DFT didn't try that count. Beyond 4 in the cell further copies bind over 3.5 eV more weakly than a lone one in rev-vdW-DF2, so those rows are forced packings. A real layer may saturate well before that.", "whether_the_methods_agree_on_further_copies": {"margin_eV": 0.05, "on_each_member's_sign": {"agree": 5, "disagree": 0}, "on_each_pair's_order": {"agree": 9, "disagree": 0, "too_close_to_tell": 1}}, "run_times": ["a search for a fragment's layers with the learned potential PET-MAD (171 atoms): 5,563 s on 16 vCPUs (Intel Xeon).", "anneals by molecular dynamics, and relaxations with a learned potential, and not DFT, 5 runs (93 to 145 atoms): 98 to 146 s each on one shared H100.", "relaxations with a learned potential, and not DFT, 5 runs (93 to 145 atoms): 2 to 3 s each on one shared H100.", "rev-vdW-DF2 relaxation of a slab in our DFT code, 23 runs (80 to 145 atoms): 41 to 652 s each on 16 vCPUs (AMD EPYC, Intel Xeon).", "rev-vdW-DF2 single point on a slab in our DFT code, with a search for lower electronic states, 7 runs (80 to 145 atoms): 36 to 2,047 s each on 16 vCPUs (AMD EPYC, Intel Xeon).", "r²SCAN+rVV10 single point on a slab in our DFT code, with a search for lower electronic states, 6 runs (80 to 145 atoms): 309 to 481 s each on 16 vCPUs (AMD EPYC, Intel Xeon).", "optB88-vdW single point on a slab in our DFT code, with a search for lower electronic states, 6 runs (80 to 145 atoms): 83 to 243 s each on 16 vCPUs (AMD EPYC, Intel Xeon).", "RPBE single point on a slab in our DFT code, with a search for lower electronic states, 6 runs (80 to 145 atoms): 97 to 217 s each on 16 vCPUs (AMD EPYC, Intel Xeon)."]}